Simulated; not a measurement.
{"property": "hyperfine couplings of a paramagnetic defect, as ESR and ENDOR would see them", "host": "β-Ga₂O₃", "formula": "Ga2O3", "defect": "Fe on a site of Ga next to Ge on a site of Ga", "symbol": "Fe_Ga–Ge_Ga", "charge": 0, "spin_S": "2", "lies_on": "site 1 of Ga's 2 kinds (4 O at a mean 1.84 Å in the crystal) and site 2 of Ga's 2 kinds (6 O at a mean 2.00 Å in the crystal)", "method": "Every coupling is calculated by DFT, and not measured, in the plane-wave PAW program VASP 6.6.1 (a patched build), with the tensors as in Szász, Hornos, Marsman and Gali (Phys. Rev. B 88, 075202). Each is under its method's name: the screened hybrid HSE06; DD-PBE0, an unscreened hybrid with a share of 1/ε∞ = 0.265 of exact exchange (with ε∞ from r²SCAN in our DFT code); the meta-GGA r²SCAN; or the GGA PBEsol. With less exact exchange a trapped carrier tends to spread further. The cell has 170 sites, on r²SCAN's lattice from our DFT code, with one mean-value k-point, a cutoff of 405 eV and the PAW files Fe_pv, Ga_d_GW, Ge_d_GW and O. The starting structure and the spin came from an earlier search over sites, shapes and spins, in r²SCAN and HSE06 in our DFT code. HSE06 relaxed it at that spin, aiming at forces under 0.05 eV/Å. Each method was then made self-consistent at that one structure and spin, from HSE06's orbitals. To show the one k-point's error, which is probably smaller in the hybrids, PBEsol was also run on a 2×2×2 Monkhorst–Pack mesh. The contact term includes VASP's perturbative term for the core's polarisation at Fe and O, which VASP finds with a GGA's potential in every method. It leaves out the frozen core's polarisation at Ga and Ge. No zero-field splitting is given, since this method can't give one for spins on heavier atoms or on separate anions. The calculation is scalar-relativistic, with no spin–orbit coupling, and so has no g shift and no orbital term. It has no vibrations either. Nuclear spins, moments and abundances are from EasySpin's table, after Stone (IAEA INDC(NDS)-0658 and 0650).", "lab_check": "For transition-metal guests' own nuclei, the method missed its check against 28 measured couplings: HSE06's median error in a coupling's size was 39%, with 8 within 30%. DD-PBE0's was 39%, r²SCAN's 51% and PBEsol's 48%. Even the 16 d³ and d⁵ ions of V to Fe, which have little orbital moment, were all too small in size in HSE06, by 30 to 57%. The 5 d⁷ and d⁸ ions of Co, Ni and Cu, whose orbital term is left out, were all too large, by 15 to 216%. For nuclei other than transition-metal guests' own, the method passed its check against 73 measured couplings of 45 centres: HSE06's median error in a coupling's size was 7%, with 65 within 30%. DD-PBE0's was 7%, r²SCAN's 10% and PBEsol's 19%. HSE06's median error in 16 measured quadrupole couplings' sizes was 8%, and 58 of 71 centres had the point group of their source's model. Signs weren't checked, and many of the measured values were read from abstracts or from others' tables. Another 8 measured centres have no finished calculation.", "known_error": "In tests in HSE06 on a few centres, the largest coupling of the atom with the most spin changed by up to 7% in a cell twice as large (5 centres, in SiC, AlN, Si₃N₄ and HfO₂), by up to 3% with a higher cutoff and finer grids (9 centres), and by under 1% when relaxed further (10). In the first two of those tests, weaker couplings changed by up to 11% and 6%. All of those were at the Γ point. For five more centres in smaller cells of InGaZnO₄, In₂O₃ and ZnO, three of them at a mean-value point, the higher cutoff and finer grids changed none by over 4%. In narrower gaps the spin reaches further, and the errors are larger: for Se⁺ in Si, in PBEsol, 512 sites on a mesh changed the nearest Si's coupling by about 20%, and a weaker one by over a factor of two. Each PAW file was tested on a few small radicals or free ions, against all-electron X2C in PySCF in the same functional, with the coupling's operator by our own code. Each isotope below has VASP's error in a for the worst test with s-like spin, and for the worst with pure p or d spin, whose a comes from polarisation alone, where there was such a test. Those errors are percentages of the all-electron HSE06 value, and a positive one lies on the side away from zero. With p or d spin, much of r²SCAN's and PBEsol's difference from HSE06 in a is this error in the core's treatment, so b and the atoms' spins compare the functionals more fairly. The field gradients weren't tested in that way. Quadrupole couplings of B, Zn, Ga, Ge and In may be somewhat off. Searching 61 defects again, with three times the random moves, found a lower state at 7 of their 183 stable charges (4%).", "definitions": "Couplings are for H = S·A·I, with the state's whole spin S, and include the sign of the isotope's magnetic moment. The isotropic part a is the contact term. The axial part b is half of the dipolar principal value of largest size, so an axial tensor has a + 2b along its axis and a − b across it. At g = 2, 28.0 MHz splits a line by 1 mT. Vzz is the electric field gradient's principal value of largest size, and η is |Vxx − Vyy|/|Vzz|. In the methods other than HSE06, b and Vzz are from the principal values whose axes lie nearest to HSE06's. An atom's spin is the net spin, in electrons, of all the space that is nearer to it than to any other atom, so a vacancy's is shared among its neighbours. The parts by angular momentum are those within its PAW sphere, which misses much of a diffuse orbital and can take in some of a neighbour's. Places are in Å from the defect's middle. They and the axes are in the Cartesian frame of the primitive cell below. A small v is a vacancy.", "notes": ["In PBEsol on the mesh a level is partly filled, or a filled one lies above an empty one, so there the state isn't a gapped ground state at this spin.", "Spin lies in the d shell of Fe. Except in high-spin d⁵ and octahedral d³, the missing orbital term can change its couplings by up to a factor of three, or even their sign."], "structure_in_HSE06": {"in_words": "One Fe lies on a 6-fold site of Ga, with 6 O at 2.00 to 2.20 Å. One Ge lies on a 4-fold site of Ga, with 4 O at 1.73 to 1.78 Å. Those two atoms are 3.32 Å apart.", "atoms_as_element_x_y_z_spin": ["Fe 0.05 0.78 1.46 3.70", "Ge -0.05 -0.78 -1.46 0.00", "O 0.45 -0.88 0.19 0.04", "O -0.98 0.70 -1.73 0.00", "O -1.01 -2.23 -1.77 0.00", "O 1.23 -0.76 -2.70 0.00", "O -1.92 0.75 1.10 0.06", "O 0.48 2.40 0.26 0.05", "O 2.00 0.75 2.19 0.05", "O -0.09 2.41 2.92 0.03", "O -0.10 -0.89 2.89 0.03"]}, "spin_on_all_atoms_by_element": {"HSE06": {"Fe": 3.7, "Ga": 0.02, "Ge": 0.0, "O": 0.28}, "DD-PBE0": {"Fe": 3.71, "Ga": 0.02, "Ge": 0.0, "O": 0.27}, "r²SCAN": {"Fe": 3.67, "Ga": 0.01, "Ge": 0.0, "O": 0.32}, "PBEsol": {"Fe": 3.67, "Ga": -0.04, "Ge": 0.01, "O": 0.36}, "PBEsol on the mesh": {"Fe": 3.71, "Ga": -0.07, "Ge": 0.0, "O": 0.36}}, "isotopes": {"⁵⁷Fe": {"I": "1/2", "γ/2π_MHz/T": 1.379, "natural_abundance_percent": 2.119, "tests_on_radicals": {"with pure d spin": {"all_electron_a_in_HSE06_MHz": -40.0, "VASP's_error_percent": {"HSE06": -3, "r²SCAN": 23, "PBEsol": 2}}}}, "⁷³Ge": {"I": "9/2", "γ/2π_MHz/T": -1.49, "Q_barn": -0.19, "natural_abundance_percent": 7.73, "tests_on_radicals": {"with s-like spin": {"all_electron_a_in_HSE06_MHz": -209, "VASP's_error_percent": {"HSE06": -3, "r²SCAN": -4, "PBEsol": 0}}, "with pure p spin": {"all_electron_a_in_HSE06_MHz": -60.2, "VASP's_error_percent": {"HSE06": -12, "r²SCAN": -18, "PBEsol": 1}}, "VASP's_error_in_b_in_HSE06_percent": -1}}, "¹⁷O": {"I": "5/2", "γ/2π_MHz/T": -5.774, "Q_barn": -0.0256, "natural_abundance_percent": 0.038, "tests_on_radicals": {"with s-like spin": {"all_electron_a_in_HSE06_MHz": -275, "VASP's_error_percent": {"HSE06": 3, "r²SCAN": 15, "PBEsol": 6}}, "with pure p spin": {"all_electron_a_in_HSE06_MHz": -58.8, "VASP's_error_percent": {"HSE06": 5, "r²SCAN": 69, "PBEsol": 19}}, "VASP's_error_in_b_in_HSE06_percent": 2}}, "⁶⁹Ga": {"I": "3/2", "γ/2π_MHz/T": 10.248, "Q_barn": 0.171, "natural_abundance_percent": 60.108, "tests_on_radicals": {"with s-like spin": {"all_electron_a_in_HSE06_MHz": 1783, "VASP's_error_percent": {"HSE06": -1, "r²SCAN": -3, "PBEsol": 0}}, "with pure p spin": {"all_electron_a_in_HSE06_MHz": -310, "VASP's_error_percent": {"HSE06": 22, "r²SCAN": 31, "PBEsol": 5}}, "VASP's_error_in_b_in_HSE06_percent": -2}}}, "about_the_shells": "No symmetry was imposed on the runs. The approximate point group has those of the crystal's operations that keep the nearby atoms within 0.07 Å (0.2 Å in a flexible network, if its bonds match), and the main spins and their couplings within 15%, in HSE06 or on a mesh if one was run. Spins and tensors are averaged over it, since the supercell and its k-point often have less symmetry than the defect. Where they split like nuclei by more than that, the group found is too low. A shell is the nuclei of one element that lie about as far from the defect's middle and whose principal values match within about 5% of the largest, by symmetry or by chance. Its values are their mean, and its place, neighbours and axis are those of one of them. Only the defect's own atoms, those with the most spin and the most strongly coupled are given, and none that lies nearly as close to the defect's image in the next cell. The values are for one frozen structure, whose spin can be gathered on fewer atoms than ESR finds. A real centre that hops or tunnels between like distortions shows their average, and one on another of the host's sites may differ.", "approximate_point_group": "C1", "shells": [{"nucleus": "⁵⁷Fe", "count": 1, "role": "the defect's own and the one with the most spin in HSE06", "place_Å": "0.05 0.78 1.46", "neighbours": "6 O at 2.00 to 2.20 Å", "spin_on_each_atom": {"HSE06": 3.7, "DD-PBE0": 3.705, "r²SCAN": 3.675, "PBEsol": 3.674, "PBEsol on the mesh": 3.708}, "spin_in_its_sphere_in_HSE06": {"s": 0.016, "p": 0.017, "d": 3.64}, "isotropic_a_MHz": {"HSE06": -21.2, "DD-PBE0": -21.5, "r²SCAN": -18.1, "PBEsol": -18.7, "PBEsol on the mesh": -18.5}, "core's_part_of_a_in_HSE06_MHz": -31.3, "axial_b_MHz": {"HSE06": 5.81, "DD-PBE0": 5.82, "r²SCAN": 5.21, "PBEsol": 4.51, "PBEsol on the mesh": 4.24}, "principal_values_in_HSE06_MHz": [-28.9, -25.1, -9.57], "axis_of_b_in_HSE06": "0.99 0.06 0.15"}, {"nucleus": "⁷³Ge", "count": 1, "role": "the defect's own", "place_Å": "-0.05 -0.78 -1.46", "from_the_nearest_atom_with_the_most_spin_Å": 3.32, "neighbours": "4 O at 1.73 to 1.78 Å", "spin_on_each_atom": {"HSE06": 0.003, "DD-PBE0": 0.003, "r²SCAN": 0.004, "PBEsol": 0.005, "PBEsol on the mesh": 0.002}, "spin_in_its_sphere_in_HSE06": {"p": 0.001, "d": 0.001}, "isotropic_a_MHz": {"HSE06": -0.34, "DD-PBE0": -0.32, "r²SCAN": -1.12, "PBEsol": -1.71, "PBEsol on the mesh": 0.73}, "axial_b_MHz": {"HSE06": 0.06, "DD-PBE0": 0.06, "r²SCAN": 0.07, "PBEsol": 0.07, "PBEsol on the mesh": 0.07}, "principal_values_in_HSE06_MHz": [-0.44, -0.35, -0.22], "axis_of_b_in_HSE06": "0.88 0.44 -0.19", "quadrupole_coupling_eQVzz/h_MHz": {"HSE06": 27.3, "DD-PBE0": 27.5, "r²SCAN": 25.8, "PBEsol": 24.7, "PBEsol on the mesh": 24.5}, "η_in_HSE06": 0.5}, {"nucleus": "¹⁷O", "count": 1, "place_Å": "-1.92 0.75 1.10", "from_the_nearest_atom_with_the_most_spin_Å": 2.0, "neighbours": "2 Ga at 1.81 Å and 1 Fe at 2.00 Å", "spin_on_each_atom": {"HSE06": 0.059, "DD-PBE0": 0.059, "r²SCAN": 0.072, "PBEsol": 0.092, "PBEsol on the mesh": 0.095}, "spin_in_its_sphere_in_HSE06": {"s": 0.006, "p": 0.031}, "isotropic_a_MHz": {"HSE06": -13.3, "DD-PBE0": -13.2, "r²SCAN": -16.5, "PBEsol": -15.5, "PBEsol on the mesh": -15.0}, "core's_part_of_a_in_HSE06_MHz": 1.21, "axial_b_MHz": {"HSE06": -1.17, "DD-PBE0": -1.17, "r²SCAN": -1.26, "PBEsol": -1.21, "PBEsol on the mesh": -1.26}, "principal_values_in_HSE06_MHz": [-15.6, -12.8, -11.4], "axis_of_b_in_HSE06": "0.99 0.01 0.17", "quadrupole_coupling_eQVzz/h_MHz": {"HSE06": 5.87, "DD-PBE0": 5.85, "r²SCAN": 5.73, "PBEsol": 5.68, "PBEsol on the mesh": 5.68}, "η_in_HSE06": 0.42}, {"nucleus": "¹⁷O", "count": 1, "place_Å": "0.48 2.40 0.26", "from_the_nearest_atom_with_the_most_spin_Å": 2.06, "neighbours": "2 Ga at 1.79 to 1.90 Å and 1 Fe at 2.06 Å", "spin_on_each_atom": {"HSE06": 0.046, "DD-PBE0": 0.045, "r²SCAN": 0.056, "PBEsol": 0.078, "PBEsol on the mesh": 0.083}, "spin_in_its_sphere_in_HSE06": {"s": 0.005, "p": 0.031}, "isotropic_a_MHz": {"HSE06": -11.5, "DD-PBE0": -11.4, "r²SCAN": -13.1, "PBEsol": -12.1, "PBEsol on the mesh": -11.8}, "core's_part_of_a_in_HSE06_MHz": 1.25, "axial_b_MHz": {"HSE06": -1.74, "DD-PBE0": -1.74, "r²SCAN": -1.87, "PBEsol": -2.06, "PBEsol on the mesh": -2.15}, "principal_values_in_HSE06_MHz": [-15.0, -10.7, -8.77], "axis_of_b_in_HSE06": "0.29 0.81 -0.52", "quadrupole_coupling_eQVzz/h_MHz": {"HSE06": -4.62, "DD-PBE0": -4.62, "r²SCAN": -4.39, "PBEsol": -4.21, "PBEsol on the mesh": -4.18}, "η_in_HSE06": 0.73}, {"nucleus": "¹⁷O", "count": 1, "place_Å": "0.45 -0.88 0.19", "from_the_nearest_atom_with_the_most_spin_Å": 2.13, "neighbours": "1 Ge at 1.73 Å, 1 Ga at 1.97 Å and 1 Fe at 2.13 Å", "spin_on_each_atom": {"HSE06": 0.037, "DD-PBE0": 0.036, "r²SCAN": 0.043, "PBEsol": 0.057, "PBEsol on the mesh": 0.06}, "spin_in_its_sphere_in_HSE06": {"s": 0.005, "p": 0.022}, "isotropic_a_MHz": {"HSE06": -11.7, "DD-PBE0": -11.6, "r²SCAN": -13.7, "PBEsol": -13.2, "PBEsol on the mesh": -12.0}, "core's_part_of_a_in_HSE06_MHz": 0.85, "axial_b_MHz": {"HSE06": -1.57, "DD-PBE0": -1.57, "r²SCAN": -1.66, "PBEsol": -1.86, "PBEsol on the mesh": -1.93}, "principal_values_in_HSE06_MHz": [-14.8, -10.7, -9.59], "axis_of_b_in_HSE06": "-0.27 0.82 0.50", "quadrupole_coupling_eQVzz/h_MHz": {"HSE06": -6.59, "DD-PBE0": -6.59, "r²SCAN": -6.37, "PBEsol": -6.09, "PBEsol on the mesh": -6.06}, "η_in_HSE06": 0.46}, {"nucleus": "¹⁷O", "count": 1, "place_Å": "-0.09 2.41 2.92", "from_the_nearest_atom_with_the_most_spin_Å": 2.19, "neighbours": "3 Ga at 1.84 to 2.02 Å and 1 Fe at 2.19 Å", "spin_on_each_atom": {"HSE06": 0.035, "DD-PBE0": 0.034, "r²SCAN": 0.04, "PBEsol": 0.053, "PBEsol on the mesh": 0.055}, "spin_in_its_sphere_in_HSE06": {"s": 0.004, "p": 0.023}, "isotropic_a_MHz": {"HSE06": -9.86, "DD-PBE0": -9.82, "r²SCAN": -10.8, "PBEsol": -9.73, "PBEsol on the mesh": -9.52}, "core's_part_of_a_in_HSE06_MHz": 0.91, "axial_b_MHz": {"HSE06": -1.89, "DD-PBE0": -1.88, "r²SCAN": -2.07, "PBEsol": -2.4, "PBEsol on the mesh": -2.48}, "principal_values_in_HSE06_MHz": [-13.6, -8.24, -7.71], "axis_of_b_in_HSE06": "0.00 0.77 0.64", "quadrupole_coupling_eQVzz/h_MHz": {"HSE06": 3.37, "DD-PBE0": 3.37, "r²SCAN": 3.18, "PBEsol": 2.9, "PBEsol on the mesh": 2.83}, "η_in_HSE06": 0.94}, {"nucleus": "¹⁷O", "count": 2, "place_Å": "2.00 0.75 2.19", "from_the_nearest_atom_with_the_most_spin_Å": 2.09, "neighbours": "3 Ga at 1.85 to 2.06 Å and 1 Fe at 2.09 Å", "spin_on_each_atom": {"HSE06": 0.041, "DD-PBE0": 0.04, "r²SCAN": 0.048, "PBEsol": 0.06, "PBEsol on the mesh": 0.061}, "spin_in_its_sphere_in_HSE06": {"s": 0.004, "p": 0.025}, "isotropic_a_MHz": {"HSE06": -9.41, "DD-PBE0": -9.38, "r²SCAN": -10.7, "PBEsol": -9.27, "PBEsol on the mesh": -8.86}, "core's_part_of_a_in_HSE06_MHz": 1.0, "axial_b_MHz": {"HSE06": -1.78, "DD-PBE0": -1.78, "r²SCAN": -2.01, "PBEsol": -2.25, "PBEsol on the mesh": -2.32}, "principal_values_in_HSE06_MHz": [-13.0, -7.79, -7.46], "axis_of_b_in_HSE06": "0.92 -0.02 0.40", "quadrupole_coupling_eQVzz/h_MHz": {"HSE06": 3.27, "DD-PBE0": 3.28, "r²SCAN": 3.09, "PBEsol": 2.83, "PBEsol on the mesh": 2.76}, "η_in_HSE06": 1.0}, {"nucleus": "⁶⁹Ga", "count": 1, "place_Å": "-2.87 -0.76 0.84", "from_the_nearest_atom_with_the_most_spin_Å": 3.36, "neighbours": "4 O at 1.81 to 1.86 Å", "spin_on_each_atom": {"HSE06": 0.005, "DD-PBE0": 0.005, "r²SCAN": 0.006, "PBEsol": 0.007, "PBEsol on the mesh": 0.006}, "spin_in_its_sphere_in_HSE06": {"s": 0.002, "p": 0.003, "d": 0.001}, "isotropic_a_MHz": {"HSE06": 9.49, "DD-PBE0": 9.22, "r²SCAN": 12.1, "PBEsol": 10.7, "PBEsol on the mesh": 8.01}, "axial_b_MHz": {"HSE06": 0.63, "DD-PBE0": 0.63, "r²SCAN": 0.66, "PBEsol": 0.76, "PBEsol on the mesh": 0.79}, "principal_values_in_HSE06_MHz": [10.8, 9.14, 8.57], "axis_of_b_in_HSE06": "0.60 0.79 0.16", "quadrupole_coupling_eQVzz/h_MHz": {"HSE06": 18.2, "DD-PBE0": 18.3, "r²SCAN": 17.8, "PBEsol": 17.6, "PBEsol on the mesh": 17.5}, "η_in_HSE06": 0.09}], "agreement_between_methods": {"about": "Each is against HSE06. The overlap is 1 − Σ|s − s′|/Σ(|s| + |s′|) over all atoms, and is 1 where their spins are the same. The counts and the mean are over the shells above that have a principal value of 5 MHz or more in HSE06, and the mean is of the changes' sizes, in the principal value whose axis lies nearest to that of HSE06's largest. DD-PBE0 has nearly HSE06's share of exact exchange in this host, so their agreement is little test.", "DD-PBE0": {"overlap_of_the_atoms'_spins": 1.0, "shells_with_the_same_sign_of_a": "7 of 7", "same_strongest_shell": true, "mean_change_in_the_largest_principal_value_percent": 1}, "r²SCAN": {"overlap_of_the_atoms'_spins": 0.99, "shells_with_the_same_sign_of_a": "7 of 7", "same_strongest_shell": true, "mean_change_in_the_largest_principal_value_percent": 16}, "PBEsol": {"overlap_of_the_atoms'_spins": 0.96, "shells_with_the_same_sign_of_a": "7 of 7", "same_strongest_shell": true, "mean_change_in_the_largest_principal_value_percent": 11}}, "host_crystal": {"space_group": "C2/m", "primitive_cell_Å": ["0.0000 3.0398 0.0000", "-1.3888 0.0000 5.6410", "6.1283 -1.5199 0.0022"], "supercell_matrix": [[-2, -2, -1], [-4, 1, 0], [1, -1, -2]], "nearest_image_Å": 12.6}, "run_times": ["a rough start in PBEsol or PBEsol+U, an HSE06 relaxation, and the couplings in HSE06 and then in the three other methods, and in PBEsol on a mesh, in VASP (170 atoms): 32,913 s on 32 vCPUs (AMD EPYC)."]}